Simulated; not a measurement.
{"formula": "CaPd4In2Sn", "space_group": "R-3m", "property": "relaxed structure and formation energy", "method": {"name": "r²SCAN", "program": "dft", "known_error": "On alloys and other crystals with few anions or none in our tests, it missed measured formation enthalpies by 0.05 eV per atom and volumes by 1.5% on average. Its competing phases and elements may have used any of our builds. Put on one zero, their energies agreed within 0.13 meV per atom in nine of ten, but about one magnetic run in fifty ended in another state."}, "notes": ["A learned potential took the relaxation's first steps, and DFT finished it. No distortion of lower symmetry was looked for, except any that an order of spins or orbitals brings, so the crystal may be unstable against one.", "The values with spin–orbit coupling rest on a further run, with no atom moved. All the others leave it out.", "The hull is built from a list of measured and predicted phases of these elements, in the same method. Most of those were relaxed by a learned potential and then loosely by DFT, which in a few left the potential's cell as it was.", "In our tests the cohesive energies of 22 transition metals missed by 0.4 eV per atom on average, and a compound carries its elements' errors in proportion.", "The states at the Fermi level are averaged over about 0.1 eV.", "A label such as Pd1 counts that element's sites, in the structure's order.", "Our list of phases has no other structure of this formula, so none was compared.", "r²SCAN puts grey tin, the reference for Sn, about 0.1 eV per atom too far below white tin, the metal (against the real difference in Mehl et al., arXiv:2010.07168). So a metal's formation energy can be about 0.1 eV too high for each Sn atom, as our fit to measured intermetallics also finds, with a wide scatter. That changes its energy above the hull only where elemental Sn is a competing phase."], "values": {"formation_energy_eV_per_atom": -0.608, "energy_above_hull_meV_per_atom": 75, "cohesive_energy_eV_per_atom": 3.93, "band_gap_eV": 0.0, "states_at_fermi_level_per_eV_per_atom": 0.34, "unenhanced_sommerfeld_coefficient_mJ_per_K2_per_mol_of_atoms": 0.79, "density_g_per_cm3": 9.17, "volume_Å3_per_atom": 18.44, "magnetic_order": "none", "formation_energy_with_spin_orbit_eV_per_atom": -0.603, "band_gap_with_spin_orbit_eV": 0.0, "states_at_fermi_level_with_spin_orbit_per_eV_per_atom": 0.34, "dimensions_of_bonding": 3, "is_polar": false, "nearest_neighbours_Å": {"Pd–Sn": 2.67, "Pd–In": 2.8, "Ca–Pd": 2.96}, "neighbours": {"Ca": "8 Pd (6 at 2.96 and 2 at 3.02 Å) and 6 In at 3.26 Å", "Pd1": "4 In (1 at 2.82 and 3 at 2.99 Å), 3 Sn at 2.84 Å, 1 Ca at 3.02 Å and 6 Pd (3 at 3.16 and 3 at 3.31 Å)", "Pd2": "1 Sn at 2.67 Å, 4 In (3 at 2.80 and 1 at 2.94 Å), 3 Ca at 2.96 Å and 3 Pd at 3.31 Å", "In": "8 Pd at 2.80 to 2.99 Å and 3 Ca at 3.26 Å", "Sn": "8 Pd (2 at 2.67 and 6 at 2.84 Å) [cube]"}, "shortest_distances_of_other_pairs_Å": {"In–Sn": 3.4}, "lowest_mixture_of_other_formulas": [{"formula": "Pd13In9", "space_group": "P-3m1", "share_of_atoms": 0.611, "formation_energy_eV_per_atom": -0.588, "structure_is_by_analogy": true}, {"formula": "CaPdSn", "space_group": "Pnma", "share_of_atoms": 0.333, "formation_energy_eV_per_atom": -0.843, "structure_is_from": "the Materials Project"}, {"formula": "CaPd2Sn", "space_group": "Pna2_1", "share_of_atoms": 0.056, "formation_energy_eV_per_atom": -0.767, "structure_is_by_analogy": true}], "energy_above_that_mixture_meV_per_atom": 75}, "structure": {"cell": {"a": 4.722, "c": 22.915}, "sites": [["Ca", "3a", 0, 0, 0], ["Pd", "6c", 0, 0, 0.1319], ["Pd", "6c", 0, 0, 0.3835], ["In", "6c", 0, 0, 0.255], ["Sn", "3b", 0, 0, 0.5]], "relaxed_in": "r²SCAN", "before_relaxation": {"source": "a calculated one from the Alexandria database", "space_group": "R-3m", "cell": {"a": 4.756, "c": 23.197}, "sites": [["Ca", "3a", 0, 0, 0], ["Pd", "6c", 0, 0, 0.1312], ["Pd", "6c", 0, 0, 0.3826], ["In", "6c", 0, 0, 0.2549], ["Sn", "3b", 0, 0, 0.5]]}}, "notes_on_the_results": {"notes": ["The formation energy is relative to fcc Ca, fcc Pd (ferromagnetic in r²SCAN, unlike the real metal; the moments lower that metal by about 10 meV per Pd atom), tetragonal In and grey Sn.", "No lower state came from starting with parallel spins."]}, "run_times": {"relaxation_and_ground_state": ["The learned potential PET-MAD, first guess at the structure, which DFT may not use (8 atoms): 13 s on 4 vCPUs (AMD EPYC).", "r²SCAN single point, 5 runs (8 atoms): from 8 s (256 k-points, light settings) to 15 s (784 k-points) on 4 vCPUs (AMD EPYC), summing to 56 s.", "r²SCAN relaxation (8 atoms, 256 k-points, 6 steps): 20 s on 4 vCPUs (AMD EPYC).", "r²SCAN relaxation (8 atoms, 784 k-points, 5 steps): 16 s on 16 vCPUs (AMD EPYC).", "r²SCAN single point with band energies (8 atoms, 338 k-points, bands at 154 k-points): 11 s on 16 vCPUs (AMD EPYC).", "r²SCAN single point with density of states (8 atoms, 108 k-points, 864-point k-mesh for the density of states): 14 s on 4 vCPUs (AMD EPYC).", "r²SCAN+SOC single point with density of states (8 atoms, 108 k-points, 864-point k-mesh for the density of states): 22 s on 16 vCPUs (AMD EPYC).", "Together these used 20 vCPU-minutes."]}}